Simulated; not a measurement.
{"formula": "Cd2ZnTe2Se", "space_group": "Cmc2_1", "property": "point defect", "of": {"defect": "Cd vacancy"}, "method": {"name": "r²SCAN+rVV10 supercell at one k-point, searched from several starting structures in PBEsol, corrected for its size, and set against HSE06's band edges", "program": "VASP 6.6.1, with our DFT code for the band edges and the permittivity, and pydefect 0.10.1 for the correction", "known_error": "This sort of defect wasn't checked systematically, but donors' levels deeper than 0.1 eV were 0.4 eV from measured ones on average, and anion vacancies' 0.6 eV, and localised holes were up to 0.8 eV too deep; formation energies were 0.5 eV off for Schottky and Frenkel pairs, nearly all in halides, and a like calculation of neutral oxygen vacancies was 0.8 eV off."}, "notes": ["Charges from +4 to −2 were calculated, in a supercell of 48 atoms whose images lie 10.4 Å apart. There, at one mean-value k-point, away from Γ, VASP relaxed 45 defect structures with PBEsol, and then, with r²SCAN+rVV10, the best at each charge that the defect held. A relaxation stops, often at its first step in the second functional, once it is predicted to gain under 4 meV more in the first or 8 meV in the second, and that gain is counted. One that runs out of steps may have up to 50 meV left. The size correction (after Kumagai and Oba) uses a static permittivity of 10.0 to 10.5 by axis.", "The remaining notes are on the crystal's structure and ground state.", "The gap in r²SCAN+rVV10 is typically 20 to 30% too narrow, by our tests.", "With spin–orbit coupling a gap in r²SCAN+rVV10 is usually too narrow, so it needn't be nearer the real one than the gap without."], "caution": "Some of these results are doubtful; see the notes after them.", "structure": {"cell": {"a": 13.283, "b": 7.594, "c": 7.158}, "sites": [["Cd", "8b", 0.1564, 0.1779, 0], ["Zn", "4a", 0, 0.3558, 0.4768], ["Te", "8b", 0.1562, 0.1794, 0.6063], ["Se", "4a", 0, 0.3562, 0.1321]], "relaxed_in": "r²SCAN+rVV10", "starting_structure": "a calculated one from the Alexandria database"}, "values": {"host_band_gap_eV": 1.75, "stable_charges": [2, 0, -1, -2], "further_charges_may_be_stable": true, "transition_levels": [{"charges": "+2/0", "above_valence_band_eV": 0.14, "below_conduction_band_eV": 1.61}, {"charges": "0/-1", "above_valence_band_eV": null, "below_conduction_band_eV": null}, {"charges": "-1/-2", "above_valence_band_eV": 0.74, "below_conduction_band_eV": 1.01, "kind": "hole localised at the defect"}], "formation_energy_with_fermi_level_at_valence_band_top_eV": {"+2": 1.53, "0": 1.8, "-1": 2.15, "-2": 2.88}, "formation_energy_with_fermi_level_in_mid_gap_eV": 1.14, "growth_for_these_energies": {"favours_the_defect": "most", "chemical_potentials_from_elements_at_0_K_eV": {"Cd": -1.03}, "in_equilibrium_with": ["the phases into which the crystal would decompose, in its place", "elemental Te", "solid CdTe from the Materials Project"]}, "opposite_growth": {"chemical_potentials_from_elements_at_0_K_eV": {"Cd": 0.0}, "in_equilibrium_with": ["the phases into which the crystal would decompose, in its place", "elemental Cd"], "adds_to_formation_energy_eV": 1.03}, "unpaired_electrons": {"+2": 0, "0": 0, "-1": 1, "-2": 0}, "capture_of_a_carrier": {"charge_before": -1, "captures": "electron", "zero_phonon_line_eV": 1.01, "relaxation_energy_eV": 0.33, "mean_phonon_energy_meV": 13, "huang_rhys_factor": 24.7, "classical_barrier_to_nonradiative_capture_eV": 0.35, "emission_peak_if_radiative_eV": 0.68, "emission_width_at_300_K_eV": 0.31}}, "ground_state": {"method": "r²SCAN+rVV10", "program": "our DFT code", "energy_above_hull_meV_per_atom": 30, "magnetic_order": "none"}, "notes_on_the_results": {"notes": ["Aligned by the mean electrostatic potential, HSE06's valence-band top lies 0.24 eV below r²SCAN+rVV10's, and its conduction-band bottom 0.20 eV above r²SCAN+rVV10's, whose gap is 1.31 eV with the supercell's settings. These values leave out spin–orbit coupling, which narrows the ground state's gap by 0.20 eV. Unless it is said below, a deep level stays put while those edges move, so its depth changes by that edge's shift.", "The level (+2/0) takes more than one electron at once, and there the charge +1 lies at most 0.14 eV higher (which is what a free hole adds to the charge of 0), so the size of any negative U isn't known. The level (0/−1) isn't settled, since if the localised hole comes out too deep, it comes out too near the valence band. The crossing (0/−2) doesn't depend on that, and lies 0.54 eV above the valence-band top. At the level (−1/−2) the hole is localised on a single Te (one with 2 Cd and 1 Zn neighbours). Its energy is taken from the orbital that it empties, in the distorted cell with that orbital filled, since r²SCAN would spread it out, and moves with the valence-band top from r²SCAN to HSE06.", "At a charge of −2, its nearest Se (at first 2.65 Å away) moves about 0.15 Å inwards, and its 3 nearest Te (at first 2.82 Å away) move about 0.3 Å inwards. At a charge of 0, one Te atom nearby moves 1.0 Å towards the site, and then has 1 Te at 2.82 Å and 2 Cd at 2.85 to 2.89 Å, while one other Te atom moves 0.7 Å towards the site. At a charge of +2, one Te atom nearby moves 3.4 Å, into the empty site, and then has 2 Te at 2.86 to 2.92 Å and 1 Se at 2.86 Å. At a charge of −1 the defect has the localised hole. 55% of its orbital is on one Te. The Te's bond to Zn, of 2.59 Å, lengthens by 0.09 Å, and its 2 bonds to Cd, of 2.79 Å, lengthen by 0.07 Å. The Te moves 0.35 Å relative to those neighbours.", "These energies put the crystal 30 meV per atom above its competing phases of other formulas, which is within the functional's error, so it is taken as level with them, which narrows the chemical potentials' range or fixes them.", "At a charge of −1 the defect can capture an electron from the conduction-band bottom, which frees 1.01 eV. The atoms then move, by 5.8 amu^½ Å in mass-weighted distance, and give 0.33 eV to phonons, so the emission peaks at 0.68 eV. Of that relaxation, 0.07 eV is the correction for the cell's size, mostly for the ions' polarisation beyond it. The motion and its forces are only those within the cell. By the forces that set off that motion, the phonons' mean energy is 13 meV, and so the Huang–Rhys factor is 25. That makes the band 0.16 eV wide at half its height in the cold, and 0.31 eV at 300 K. The two states' parabolas cross 0.35 eV up, which is the classical barrier to capture without light. Any error in HSE06's gap passes into these energies. Stiff modes rule the phonons' mean energy, so the Huang–Rhys factor is a lower bound. In our tests in GaN, this method's emission peaks were 0.15 to 0.9 eV too low.", "At a charge of 0 or above, the vacancy's holes can bond the anions around it in many ways. So further starting structures brought those anions together, or moved one towards the empty site. The most promising new structures, if any, were also relaxed in r²SCAN+rVV10, and count where it finds them clearly lower. A still lower one isn't ruled out. That near the valence-band top, and at so high a charge, (+2/0) may not lie in the gap at all, given the error of the correction for the cell's size.", "These numbers aren't settled, and are only for information. Counted from the valence-band top, the runs put the level (0/−1) at 0.35 eV.", "With the Fermi level less than 0.30 eV below the conduction-band bottom its energy is below zero, so it would form until it had pushed the Fermi level back.", "The level (+2/0) lies inside r²SCAN's own valence band, and would leave the gap if it moved with that edge to HSE06's. The charge −1 is stable by only 0.19 eV, which is within this method's error, so it may not be stable at all. At a charge of +2 it has in effect become Te on Cd's site beside a vacancy of Te. No barrier to that change was calculated, so a plain vacancy may persist, with other levels. Only the nearest neighbours are listed, so longer bonds may be left out."]}, "run_times": {"this_property": ["Our DFT code, r²SCAN single point, 2 runs (12 atoms): 11 s (36 k-points) and 20 s (120 k-points) on 4 vCPUs (AMD EPYC 9R45).", "Our DFT code, r²SCAN single point with band energies, 3 runs (12 atoms): from 31 s (64 k-points, bands at 4 k-points) to 43 s (36 k-points, bands at 51 k-points) on 4 vCPUs (Intel Xeon), summing to 1.9 min.", "Our DFT code, HSE06 single point (12 atoms, 48 k-points): 3.2 min on 16 vCPUs (AMD EPYC).", "Our DFT code, r²SCAN DFPT Γ-point phonons, permittivity and Born charges with their ground state (12 atoms, 72 k-points, 6×6×6 k-mesh for the density and further k-points of its own for the field's response): 3.8 min on 16 vCPUs (Intel Xeon).", "pydefect, finite-size charge corrections, 45 runs: 2 to 5 s each on 4 vCPUs, summing to 2.1 min.", "Its runs, timed or not, include those on the perfect crystal, and any on an element, but not those behind its hull of competing phases."]}}